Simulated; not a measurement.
{"formula": "NiMnO(BO3)", "space_group": "Pc", "property": "relaxed structure and formation energy", "method": {"name": "r²SCAN+U (U = 2.4 eV on Ni and 1.7 eV on Mn)", "program": "dft", "known_error": "On oxides and halides with a U in our tests, it missed measured formation enthalpies by 0.03 eV per atom and volumes by 1% on average. Its competing phases and elements may have used any of our builds. Put on one zero, their energies agreed within 0.13 meV per atom in nine of ten, but about one magnetic run in fifty ended in another state."}, "notes": ["A learned potential took the relaxation's first steps, and DFT finished it. No distortion of lower symmetry was looked for, except any that an order of spins or orbitals brings, so the crystal may be unstable against one.", "The hull is built from a list of measured and predicted phases of these elements, in the same method. Most of those were relaxed by a learned potential and then loosely by DFT, which in a few left the potential's cell as it was.", "The energies of the metals with a U, and of O₂, F₂ and Cl₂, each have a shift that is fitted to measured formation enthalpies.", "A label such as Ni1 counts that element's sites, in the structure's order.", "The formation energy is relative to Ni's fitted energy, Mn's fitted energy, α-rhombohedral B and O₂'s fitted energy.", "Our list of phases has no other structure of this formula, so none was compared.", "Its gap is called direct or indirect in the zone of the magnetic cell, which is twice as large as the crystal's primitive cell and folds its bands.", "In our tests on oxides, the gap in r²SCAN with a U missed measured ones by 0.5 eV on average, and was about as often too wide as too narrow.", "r²SCAN+U can choose the wrong magnetic order, or give one to a crystal that really has none."], "caution": "Some of these results are doubtful; see the notes after them.", "values": {"formation_energy_eV_per_atom": -2.049, "energy_above_hull_meV_per_atom": 8, "band_gap_eV": 0.7, "gap_is_direct": false, "least_direct_gap_eV": 1.01, "density_g_per_cm3": 4.68, "volume_Å3_per_atom": 9.55, "magnetic_order": "antiferromagnetic", "kind_of_order_is_decided_in_this_method": true, "net_moment_μB_per_formula_unit": 0.0, "dimensions_of_bonding": 3, "is_polar": true, "nearest_neighbours_Å": {"B–O": 1.34, "Mn–O": 1.86, "Ni–O": 1.97}, "neighbours": {"Ni1 and Ni2": "6 O at 1.97 to 2.19 Å [NiO₆ octahedron, uneven bonds, angles 78 to 102°]", "Mn1": "6 O at 1.88 to 2.36 Å [MnO₆ octahedron, uneven bonds, angles 79 to 101°]", "Mn2": "6 O (5 at 1.86 to 2.11 and 1 at 2.37 Å) [MnO₆ octahedron, uneven bonds, angles 80 to 105°]", "B1 and B2": "3 O at 1.34 to 1.41 Å", "O1 and O2": "1 B at 1.37 to 1.39 Å, 2 Mn (1 at 1.97 to 1.99 and 1 at 2.36 to 2.37 Å) and 1 Ni at 2.05 to 2.08 Å", "O3": "1 B at 1.34 Å and 2 Ni at 2.02 and 2.03 Å", "O4": "2 Mn at 1.88 and 1.98 Å and 2 Ni at 2.07 and 2.11 Å", "O5 and O6": "1 B at 1.40 to 1.41 Å, 1 Mn at 2.03 Å and 2 Ni at 2.13 to 2.19 Å", "O7": "1 B at 1.36 Å and 2 Mn at 1.91 and 2.15 Å", "O8": "2 Mn at 1.86 and 2.11 Å and 2 Ni at 1.97 and 1.99 Å"}, "shortest_distances_of_other_pairs_Å": {"Ni–Mn": 2.93, "Ni–Ni": 3.15, "Mn–Mn": 3.15}, "lowest_mixture_of_other_formulas": [{"formula": "Ni2MnO2(BO3)", "space_group": "Pbam", "share_of_atoms": 0.559, "formation_energy_eV_per_atom": -1.895, "structure_is_by_analogy": true}, {"formula": "MnB4O7", "space_group": "Pbca", "share_of_atoms": 0.224, "formation_energy_eV_per_atom": -2.604, "structure_is_from": "the Materials Project"}, {"formula": "Mn7BO12", "space_group": "I4_1/acd", "share_of_atoms": 0.124, "formation_energy_eV_per_atom": -2.103, "structure_is_by_analogy": true}, {"formula": "NiMnO3", "space_group": "R-3", "share_of_atoms": 0.093, "formation_energy_eV_per_atom": -1.655, "structure_is_from": "the Materials Project"}], "energy_above_that_mixture_meV_per_atom": 8}, "structure": {"cell": {"a": 3.145, "b": 9.246, "c": 9.207, "beta": 92.96}, "sites": [["Ni", "2a", 0, 0.0518, 0], ["Ni", "2a", 0.0139, 0.3165, 0.5122], ["Mn", "2a", 0.5036, 0.4465, 0.784], ["Mn", "2a", 0.5066, 0.1802, 0.2734], ["B", "2a", 0.0348, 0.3711, 0.0535], ["B", "2a", 0.5128, 0.1297, 0.7361], ["O", "2a", 0.0646, 0.4981, 0.1332], ["O", "2a", 0.0682, 0.2403, 0.1222], ["O", "2a", 0.4836, 0.1233, 0.8806], ["O", "2a", 0.5033, 0.3702, 0.3727], ["O", "2a", 0.5252, 0.2634, 0.6637], ["O", "2a", 0.5284, 0.0031, 0.6536], ["O", "2a", 0.9716, 0.3806, 0.9065], ["O", "2a", 0.9755, 0.135, 0.3966]], "relaxed_in": "r²SCAN+U (U = 2.4 eV on Ni and 1.7 eV on Mn)", "before_relaxation": {"source": "a guess, made by putting other elements into another crystal's structure, and relaxing or resizing it with learned potentials", "space_group": "Pc", "cell": {"a": 3.149, "b": 9.198, "c": 9.186, "beta": 93.05}, "sites": [["Ni", "2a", 0, 0.0522, 0], ["Ni", "2a", 0.0081, 0.3152, 0.5108], ["Mn", "2a", 0.4972, 0.446, 0.7808], ["Mn", "2a", 0.4976, 0.1808, 0.2737], ["B", "2a", 0.0291, 0.3708, 0.0511], ["B", "2a", 0.5085, 0.1284, 0.7359], ["O", "2a", 0.0606, 0.4988, 0.131], ["O", "2a", 0.0618, 0.24, 0.1219], ["O", "2a", 0.4792, 0.1226, 0.8813], ["O", "2a", 0.4971, 0.3696, 0.3723], ["O", "2a", 0.5193, 0.2624, 0.6627], ["O", "2a", 0.5262, 0.0012, 0.6534], ["O", "2a", 0.9645, 0.3799, 0.9036], ["O", "2a", 0.9683, 0.1334, 0.3971]]}}, "notes_on_the_results": {"notes": ["Through its 6 O, Ni1 shares edges with 2 Ni and 2 Mn, and corners with 1 Ni (Ni–O–Ni 119°), 2 Mn and 5 B. Through its 6 O, Ni2 shares edges with 2 Ni and 4 Mn, and corners with 1 Ni (Ni–O–Ni 119°), 2 Mn and 3 B. Through its 6 O, Mn1 shares edges with 2 Ni and 2 Mn, and corners with 2 Ni, 1 Mn (Mn–O–Mn 127°) and 5 B. Through its 6 O, Mn2 shares edges with 4 Ni and 2 Mn, and corners with 2 Ni, 1 Mn (Mn–O–Mn 127°) and 3 B. Through its 3 O, B1 shares corners with 2 Ni and 6 Mn. Through its 3 O, B2 shares corners with 6 Ni and 2 Mn.", "The relaxed crystal is itself among the listed phases, one built by analogy with a form of NiScBO₄.", "Occupations of the d shells' natural orbitals, out of 1 for each spin, with U = 1.7 eV on Mn and 2.4 eV on Ni: Ni1, majority 1.00 × 3, 0.99 × 2 and minority 1.00 × 2, 0.99, 0.15, 0.12; Ni2, majority 1.00 × 4, 0.99 and minority 1.00, 0.99 × 2, 0.16, 0.13; Mn1, majority 1.00 × 2, 0.99, 0.98, 0.47 and minority 0.24, 0.13, 0.09, 0.06, 0.04; Mn2, majority 1.00 × 2, 0.99, 0.98, 0.48 and minority 0.24, 0.14, 0.08, 0.07, 0.05.", "The electrons with a U may settle in several states, and this is the lowest that a search found in this cell."]}, "run_times": {"relaxation_and_ground_state": ["The learned potential PET-OMat, first guess at the structure, which DFT may not use (28 atoms): 13 s on 4 vCPUs (Intel Xeon).", "r²SCAN+U single point, 70 runs (spin-polarised): from 14 s (28 atoms, 80 k-points, light settings) to 83 s (56 atoms, 72 k-points) on 16 vCPUs, summing to 39 min.", "r²SCAN+U search for the lowest filling of the orbitals (28 atoms, 12 k-points, spin-polarised, light settings): 2.4 min on 4 vCPUs (AMD EPYC).", "r²SCAN+U search for the lowest filling of the orbitals (56 atoms, 10 k-points, spin-polarised, light settings): 51 s on 16 vCPUs (Intel Xeon).", "r²SCAN+U relaxation, 3 runs (spin-polarised): from 61 s (28 atoms, 84 k-points, 7 steps) to 97 s (56 atoms, 40 k-points, 6 steps) on 16 vCPUs (AMD EPYC), summing to 3.7 min.", "r²SCAN+U single point with band energies, 3 runs (56 atoms, 72 k-points, spin-polarised): from 83 s (bands at 10 k-points) to 3.7 min (bands at 95 k-points) on 16 vCPUs (AMD EPYC), summing to 7.0 min.", "Together these used 14 vCPU-hours."]}}